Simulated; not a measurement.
{"formula": "Tl2MgUTe4", "space_group": "P2/m", "property": "relaxed structure and formation energy", "method": {"name": "r²SCAN+rVV10", "program": "dft", "known_error": "On compounds of Pa to Cm in our tests, with or without rVV10, it missed over 50 measured formation enthalpies by 0.07 to 0.08 eV per atom and 147 volumes by 2.2% on average. Its competing phases and elements may have used any of our builds. Put on one zero, their energies agreed within 0.13 meV per atom in nine of ten, but about one magnetic run in fifty ended in another state."}, "notes": ["A learned potential took the relaxation's first steps, and DFT finished it. No distortion of lower symmetry was looked for, except any that an order of spins or orbitals brings, so the crystal may be unstable against one.", "The values with spin–orbit coupling rest on a further run, with no atom moved and the spins started along c. All the others leave it out. With Pa to Cm we haven't tested the coupling's effect on the formation energy against measurement, and it can differ much between functionals and between programs.", "The hull is built from a list of measured and predicted phases of these elements, in the same method. Most of those were relaxed by a learned potential and then loosely by DFT, which in a few left the potential's cell as it was.", "In our tests the cohesive energies of Th to Cm missed by up to 1 eV per atom.", "Without spin–orbit coupling, which lowers free atoms of Tl, Pb, Bi and Po, the cohesive energy is too high.", "The states at the Fermi level are averaged over about 0.1 eV.", "A label such as Tl1 counts that element's sites, in the structure's order.", "Our list of phases has no other structure of this formula, so none was compared.", "A partly filled 5f shell has several states in r²SCAN, and a calculation can end in one that is up to 0.1 eV per atom above the lowest, with another gap and another ranking of the magnetic orders. In our tests, r²SCAN's volumes for metals with moments on uranium ran from 4% too small to 7% too large.", "The moments on uranium are the spins alone, without the orbital moment, which opposes the spin and is usually as large or larger. The real moments on uranium, and their order, may be quite different, and in many such metals they vanish.", "Uranium has no stable isotope, so this crystal is radioactive.", "r²SCAN+rVV10 can give a metal moments that are too large, or that the real one lacks, and can choose the wrong order."], "caution": "Some of these results are doubtful; see the notes after them.", "values": {"formation_energy_eV_per_atom": -0.759, "energy_above_hull_meV_per_atom": 23, "cohesive_energy_eV_per_atom": 3.58, "band_gap_eV": 0.0, "states_at_fermi_level_per_eV_per_atom": 0.29, "unenhanced_sommerfeld_coefficient_mJ_per_K2_per_mol_of_atoms": 0.68, "density_g_per_cm3": 7.39, "volume_Å3_per_atom": 33.17, "magnetic_order": "antiferromagnetic", "kind_of_order_is_decided_in_this_method": false, "net_moment_μB_per_formula_unit": 0.0, "formation_energy_with_spin_orbit_eV_per_atom": -0.727, "band_gap_with_spin_orbit_eV": 0.0, "states_at_fermi_level_with_spin_orbit_per_eV_per_atom": 0.3, "dimensions_of_bonding": 3, "is_polar": false, "nearest_neighbours_Å": {"Mg–Te": 3.0, "U–Te": 3.04, "Tl–Te": 3.4}, "neighbours": {"Tl1": "6 Te (4 at 3.40 and 2 at 3.43 Å) [TlTe₆ octahedron, angles 78 to 102°]", "Tl2": "6 Te (2 at 3.41 and 4 at 3.48 Å) [TlTe₆ octahedron, angles 78 to 102°]", "Mg": "6 Te (4 at 3.00 and 2 at 3.05 Å) [MgTe₆ octahedron, angles 86 to 94°]", "U": "6 Te (2 at 3.04 and 4 at 3.07 Å) [UTe₆ octahedron]", "Te1": "2 Mg at 3.00 Å, 1 U at 3.04 Å and 3 Tl (1 at 3.43 and 2 at 3.48 Å)", "Te2": "1 Mg at 3.05 Å, 2 U at 3.07 Å and 3 Tl (2 at 3.40 and 1 at 3.41 Å)"}, "lowest_mixture_of_other_formulas": [{"formula": "Tl2UTe3", "space_group": "C2/m", "share_of_atoms": 0.75, "formation_energy_eV_per_atom": -0.7, "structure_is_from": "Alexandria"}, {"formula": "MgTe", "space_group": "P6_3mc", "share_of_atoms": 0.25, "formation_energy_eV_per_atom": -1.029, "structure_is_from": "the Materials Project"}], "energy_above_that_mixture_meV_per_atom": 23}, "structure": {"cell": {"a": 7.474, "b": 4.396, "c": 8.472, "beta": 107.59}, "sites": [["Tl", "1a", 0, 0, 0], ["Tl", "1e", 0.5, 0.5, 0], ["Mg", "1f", 0, 0.5, 0.5], ["U", "1g", 0.5, 0, 0.5], ["Te", "2m", 0.2299, 0, 0.7055], ["Te", "2n", 0.2595, 0.5, 0.2832]], "relaxed_in": "r²SCAN+rVV10", "before_relaxation": {"source": "a calculated one from the Alexandria database", "space_group": "P2/m", "cell": {"a": 7.555, "b": 4.404, "c": 8.584, "beta": 107.58}, "sites": [["Tl", "1a", 0, 0, 0], ["Tl", "1e", 0.5, 0.5, 0], ["Mg", "1f", 0, 0.5, 0.5], ["U", "1g", 0.5, 0, 0.5], ["Te", "2m", 0.2301, 0, 0.702], ["Te", "2n", 0.2633, 0.5, 0.2859]]}}, "notes_on_the_results": {"notes": ["Through its 6 Te, Tl1 shares edges with 6 Tl, 4 Mg and 2 U, and corners with 6 U. Through its 6 Te, Tl2 shares edges with 6 Tl, 2 Mg and 4 U, and corners with 6 Mg. Through its 6 Te, Mg shares edges with 6 Tl, 2 Mg and 4 U, and corners with 6 Tl. Through its 6 Te, U shares edges with 6 Tl, 4 Mg and 2 U, and corners with 6 Tl.", "The formation energy is relative to hcp Tl, hcp Mg, α-U and trigonal Te.", "The magnetic order is undecided, since the lowest states are too close to rank with confidence.", "It has no gap, as the valence and conduction bands overlap, by at least 0.55 eV. DFT can miss strong correlation in the 5f bands of uranium, so the real states at the Fermi level may be quite different.", "With spin–orbit coupling it has no gap, as the valence and conduction bands overlap by at least 0.54 eV. Without it there is none, as they overlap by at least 0.55 eV. The two overlaps come from different k-points, so a change in them needn't all be the coupling's."]}, "run_times": {"relaxation_and_ground_state": ["The learned potential PET-OMat, first guess at the structure, which DFT may not use (8 atoms): 11 s on 4 vCPUs (AMD EPYC).", "r²SCAN+rVV10 single point, 2 runs (8 atoms): 22 s (168 k-points, light settings) and 43 s (36 k-points, spin-polarised) on 4 vCPUs (Intel Xeon).", "r²SCAN+rVV10 single point, 16 runs (spin-polarised, light settings): from 7 s (8 atoms, 210 k-points) to 72 s (32 atoms, 63 k-points) on 16 vCPUs, summing to 6.2 min.", "r²SCAN+rVV10 relaxation, 6 runs (spin-polarised): from 5.2 min (8 atoms, 336 k-points, 5 steps) to 18 min (16 atoms, 180 k-points, 3 steps) on 16 vCPUs (Intel Xeon), summing to 66 min.", "r²SCAN+rVV10 relaxation, with its SCF unconverged (16 atoms, 48 k-points, spin-polarised): 87 s on 16 vCPUs (AMD EPYC).", "r²SCAN+rVV10 single point with band energies, 2 runs (16 atoms, 180 k-points, spin-polarised): 47 s (bands at 20 k-points) and 1.9 min (bands at 157 k-points) on 16 vCPUs (Intel Xeon).", "r²SCAN+rVV10 single point with density of states (16 atoms, 40 k-points, 320-point k-mesh for the density of states, spin-polarised): 38 s on 16 vCPUs (AMD EPYC).", "r²SCAN+rVV10+SOC single point with density of states (16 atoms, 40 k-points, 320-point k-mesh for the density of states): 97 s on 16 vCPUs (AMD EPYC).", "r²SCAN+rVV10+SOC single point with band energies (16 atoms, 40 k-points, bands at 13 k-points): 1.8 min on 16 vCPUs (Intel Xeon).", "Together these used 21 vCPU-hours."]}}